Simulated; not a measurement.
{"formula": "HfZrO4", "space_group": "P2_1", "property": "point defect", "of": {"defect": "Al on Hf's site"}, "method": {"name": "HSE06 supercell at one k-point, with the atoms relaxed from where r²SCAN left them after a search in PBEsol, and corrected for its size, with r²SCAN's changes of energy in a larger supercell of 192 atoms", "program": "VASP 6.6.1, with our DFT code for the band gap and the permittivities, and pydefect 0.10.1 for the correction", "known_error": "Only two deep acceptors' levels were checked, which were 0.06 and 0.13 eV deeper than measured; those tests had no larger supercell and no relaxation in the hybrid."}, "notes": ["Charges from +1 to −1 were calculated, in a supercell of 96 atoms whose images lie 10.5 Å apart. There, at one mean-value k-point, away from Γ, VASP relaxed 25 defect structures with PBEsol, and then, with r²SCAN, the best at each charge that the defect held. A relaxation stops, often at its first step in the second functional, once it is predicted to gain under 4 meV more in the first or 8 meV in the second, and that gain is counted. One that runs out of steps may have up to 50 meV left. The size correction (after Kumagai and Oba) uses a static permittivity of 20 to 26 by axis.", "This Al has no valence electron left to give once the defect's charge is −1, so at +1 the further holes are on the host's atoms, some of which may have formed a new bond. Only the nearest neighbours are listed, so longer bonds may be left out.", "The remaining notes are on the crystal's structure and ground state.", "The gap in r²SCAN is typically 20 to 30% too narrow, by our tests."], "caution": "Some of these results are doubtful; see the notes after them.", "structure": {"cell": {"a": 5.051, "b": 5.078, "c": 5.267, "beta": 90.03}, "sites": [["Hf", "2a", 0.2324, 0, 0.032], ["Zr", "2a", 0.2341, 0.5011, 0.4687], ["O", "2a", 0.0367, 0.2498, 0.7327], ["O", "2a", 0.0386, 0.7501, 0.7709], ["O", "2a", 0.428, 0.1387, 0.3662], ["O", "2a", 0.4338, 0.6433, 0.133]], "relaxed_in": "r²SCAN", "starting_structure": "an ordered model of a disordered alloy, made by putting other elements into a structure from the Materials Project or the Crystallography Open Database and relaxing it with the learned potential PET-OMat"}, "values": {"host_band_gap_eV": 5.74, "stable_charges": [1, -1], "transition_levels": [{"charges": "+1/-1", "above_valence_band_eV": 1.32, "below_conduction_band_eV": 4.41}]}, "ground_state": {"method": "r²SCAN", "program": "our DFT code", "energy_above_hull_meV_per_atom": 19, "magnetic_order": "none"}, "notes_on_the_results": {"notes": ["VASP then relaxed the perfect cell and three of the defect's structures in HSE06, on the same lattice. The perfect cell's atoms moved by up to 0.03 Å, which gained 0.05 eV, and the defect's structures were given the same moves beforehand. The valence-band top is the perfect cell's highest level, moved by r²SCAN's step from its k-point to the true top. The gap of 5.74 eV is HSE06's by our DFT code on r²SCAN's structure, plus the 0.03 eV by which relaxing widened it at the cell's k-point. These values leave out spin–orbit coupling, which narrows the ground state's gap by 0.03 eV.", "With r²SCAN, VASP also relaxed the states that are stable or nearly so in a larger supercell, of 192 atoms whose images lie 14.3 Å apart, and corrected them likewise. That changed their energies by 0.00 eV at +1, +0.03 eV at 0 and +0.03 eV at −1. HSE06 wasn't run in that cell, and its energies at those charges are given the same changes.", "As the Fermi level rises through the gap, the defect's charge goes from +1 to −1. (+1/−1) lies 1.32 eV above the valence-band top and 4.41 eV below the conduction-band bottom. It takes more than one electron at once (negative U), and there the charge 0 lies 0.27 eV higher.", "Counting from the valence-band top, the study from r²SCAN's energies, in HSE06's gap of 5.71 eV on r²SCAN's structure, has (+1/−1) at 1.16 eV.", "At a charge of −1, it has 6 O at 1.90 to 2.13 Å, where Hf had 7 O at 2.04 to 2.27 Å, and lies 0.3 Å off the site. At a charge of +1, it has 6 O at 1.82 to 2.21 Å, where Hf had 7 O at 2.04 to 2.27 Å, and lies 0.4 Å off the site, and one O atom has moved 1.0 Å off its site.", "The defect's own relaxation in HSE06 gained 0.04 eV at +1, 0.05 eV at 0 and 0.01 eV at −1.", "The following capture's numbers are only for information, and aren't settled, since one of its two states isn't counted as stable. At a charge of 0 the defect can capture an electron from the conduction-band bottom, which frees 4.69 eV. The atoms then move, by 3.2 amu^½ Å in mass-weighted distance, and give 1.62 eV to phonons, so the emission peaks at 3.07 eV. Of that relaxation, 0.35 eV is the correction for the cell's size, mostly for the ions' polarisation beyond it. The motion and its forces are only those within the cell. By the forces that set off that motion, the phonons' mean energy is 53 meV, and so the Huang–Rhys factor is 30. That makes the band 0.69 eV wide at half its height in the cold, and 0.79 eV at 300 K. The two states' parabolas cross 1.5 eV up, which is the classical barrier to capture without light. Any error in HSE06's gap passes into these energies. This capture is at the level (0/−1), 1.05 eV above the valence-band top and 4.69 eV below the conduction-band bottom. That isn't among the levels above, since the state at a charge of 0 misses being stable by 0.27 eV where it comes nearest. In that state, with one unpaired electron and 73% of the atoms' spin on one O, it has 6 O at 1.92 to 2.03 Å, where Hf had 7 O at 2.04 to 2.27 Å, and lies 0.3 Å off the site.", "HSE06 often makes so wide a gap too narrow, by a few tenths of an eV or, in the widest, by over 2 eV, so levels may lie further from one edge or both than is given, and one just inside the true gap may be missed."]}, "run_times": {"this_property": ["Our DFT code, r²SCAN single point (12 atoms, 90 k-points): 17 s on 4 vCPUs (Intel Xeon Platinum 8488C).", "Our DFT code, HSE06 single point with band energies (12 atoms, 36 k-points, bands at 9 k-points): 2.0 min on 16 vCPUs (AMD EPYC).", "Our DFT code, r²SCAN single point with band energies (12 atoms, 128 k-points, bands at 4 k-points): 21 s on 4 vCPUs (Intel Xeon).", "Our DFT code, r²SCAN DFPT Γ-point phonons, permittivity and Born charges with their ground state (12 atoms, 90 k-points, 90-point k-mesh for the density and further k-points of its own for the field's response): 1.8 min on 4 vCPUs (Intel Xeon 6975P-C).", "pydefect, finite-size charge corrections, 30 runs: 2 to 3 s each on 4 vCPUs (AMD EPYC), summing to 69 s.", "Its runs, timed or not, include those on the perfect crystal, and the semilocal search for the defect's structures."]}}